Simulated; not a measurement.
{"formula": "Na2CdFeCl6", "space_group": "P1", "property": "band gap", "method": {"name": "HSE06, without phonons or spin–orbit coupling", "program": "dft", "known_error": "In our tests on 44 magnetic insulators of 3d metals, HSE06 missed the measured gap, mostly an edge of absorption, by 0.7 eV on average, and was usually too wide."}, "notes": ["Whether the gap is direct is judged in the zone of the magnetic cell, which is twice as large as the crystal's primitive cell and folds its bands.", "Excitations within a partly filled d shell can absorb light far below this gap.", "The remaining notes are on the crystal's structure and ground state.", "r²SCAN+U can choose the wrong magnetic order, or give one to a crystal that really has none.", "With a U, an order of the d orbitals can distort a crystal far more than it really does."], "caution": "The crystal's structure or ground state is in some doubt; see the notes after the results.", "values": {"band_gap_eV": 3.66, "gap_type": "indirect, but nearly direct", "least_direct_gap_eV": 3.67, "sizes_of_the_largest_moments_within_atomic_spheres_μB": {"Fe": 3.61}}, "structure": {"cell": {"a": 6.704, "b": 6.748, "c": 7.054, "alpha": 61.84, "beta": 62, "gamma": 60.41}, "sites": [["Na", "1a", 0, 0, 0], ["Na", "1a", 0.4982, 0.4921, 0.5101], ["Cd", "1a", 0.2959, 0.2931, 0.1174], ["Fe", "1a", 0.7959, 0.7971, 0.6103], ["Cl", "1a", 0.0512, 0.6801, 0.8287], ["Cl", "1a", 0.1657, 0.5722, 0.3407], ["Cl", "1a", 0.4334, 0.0567, 0.8353], ["Cl", "1a", 0.5751, 0.9136, 0.3493], ["Cl", "1a", 0.674, 0.433, 0.8357], ["Cl", "1a", 0.9195, 0.1666, 0.3419]], "relaxed_in": "r²SCAN+U (U = 2.5 eV on Fe)", "starting_structure": "a calculated one from the Alexandria database"}, "ground_state": {"method": "r²SCAN+U", "program": "dft", "energy_above_hull_meV_per_atom": 29, "band_gap_eV": 3.12, "magnetic_order": "antiferromagnetic"}, "notes_on_the_results": {"notes": ["The remaining notes are on the crystal's structure and ground state.", "The crystal's relaxation began in space group R3 with 10 atoms in the primitive cell, and didn't keep that symmetry."]}, "run_times": {"this_property": ["HSE06 single point with band energies (20 atoms, 12 k-points, bands at 6 k-points, spin-polarised): 3.1 min on 16 vCPUs (Intel Xeon)."]}}